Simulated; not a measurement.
{"formula": "ZrTiO4", "space_group": "P2/c", "property": "point defect", "of": {"defect": "Nb on Zr's site"}, "method": {"name": "r²SCAN supercell at one k-point, searched from several starting structures in PBEsol, relaxed in VASP, given its energies by single points in our DFT code, corrected for its size, and set against HSE06's band edges", "program": "VASP 6.6.1 for the supercells' structures, with our DFT code for their energies, our DFT code for the band edges and the permittivity, and pydefect 0.10.1 for the correction", "known_error": "Twenty donors' levels were 0.15 eV from measured ones on average, but the seven deeper than 0.1 eV were 0.4 off and the worst 1.4; formation energies were 0.5 eV off for Schottky and Frenkel pairs, nearly all in halides, and a like calculation of neutral oxygen vacancies was 0.8 eV off. All those tests but the oxygen vacancies' had VASP's energies for the supercells, and not our DFT code's. The cells weren't relaxed again in our DFT code, which would usually change the energies only slightly. A capture's relaxation and emission peak are more sensitive to that."}, "notes": ["Charges from +1 to −1 were calculated, in a supercell of 96 atoms whose images lie 10.4 Å apart. There, at one mean-value k-point, away from Γ, VASP relaxed ten defect structures with PBEsol, and then, with r²SCAN, the best at each charge that the defect held. A relaxation stops, often at its first step in the second functional, once it is predicted to gain under 4 meV more in the first or 8 meV in the second, and that gain is counted. One that runs out of steps may have up to 50 meV left. The size correction (after Kumagai and Oba) uses a static permittivity of 20 to 43 by axis.", "Where Nb has a partly filled d or f shell, its levels are less sure, since r²SCAN misplaces such a shell.", "Each charge's spin was chosen at a k-point that splits degenerate levels, and in PBEsol unless another came close there, so a higher one may be the true one. Only the nearest neighbours are listed, so longer bonds may be left out. In such a compound of Ti, HSE06's gap may be too wide as well as too narrow, and the levels' depths err with it. The edges' error also passes into the formation energies of charged states, and of those with a shallow or localised carrier.", "The remaining notes are on the crystal's structure and ground state.", "In a wide-gap oxide of Ti, V, Nb, Ta, Mo or W, the gap in r²SCAN is typically 0 to 15% below the measured edge of absorption, by our tests."], "caution": "Some of these results are doubtful; see the notes after them.", "values": {"host_band_gap_eV": 4.74, "stable_charges": [1, 0], "further_charges_may_be_stable": true, "transition_levels": [{"charges": "+1/0", "above_valence_band_eV": 3.59, "below_conduction_band_eV": 1.15}], "formation_energy_with_fermi_level_at_valence_band_top_eV": {"+1": -3.0, "0": 0.59}, "formation_energy_with_fermi_level_in_mid_gap_eV": -0.63, "growth_for_these_energies": {"favours_the_defect": "most", "chemical_potentials_from_elements_at_0_K_eV": {"Nb": -2.4, "Zr": -5.06}, "in_equilibrium_with": ["solid TiO₂ from the Materials Project", "solid ZrO₂ from the Materials Project", "solid Ti₁₅NbO₃₂ from the Materials Project"]}, "unpaired_electrons": {"+1": 0, "0": 1}, "capture_of_a_carrier": {"charge_before": 0, "captures": "hole", "zero_phonon_line_eV": 3.59, "relaxation_energy_eV": 0.74, "mean_phonon_energy_meV": 79, "huang_rhys_factor": null, "classical_barrier_to_nonradiative_capture_eV": null, "emission_peak_if_radiative_eV": 2.86, "emission_width_at_300_K_eV": 0.59}}, "structure": {"cell": {"a": 4.901, "b": 5.186, "c": 5.047, "beta": 97.34}, "sites": [["Zr", "2e", 0, 0.237, 0.25], ["Ti", "2f", 0.5, 0.6948, 0.25], ["O", "4g", 0.239, 0.0776, 0.5915], ["O", "4g", 0.2558, 0.4355, 0.9941]], "relaxed_in": "r²SCAN", "starting_structure": "a calculated one from the Alexandria database"}, "ground_state": {"method": "r²SCAN", "program": "our DFT code", "energy_above_hull_meV_per_atom": 5, "magnetic_order": "none"}, "notes_on_the_results": {"notes": ["Aligned by the mean electrostatic potential, HSE06's valence-band top lies 0.70 eV below r²SCAN's, and its conduction-band bottom 0.58 eV above r²SCAN's, whose gap is 3.46 eV with the supercell's settings. Unless it is said below, a deep level stays put while those edges move, so its depth changes by that edge's shift.", "The formation energies and levels are from single points in our DFT code with r²SCAN, at the same k-point, on the structures that VASP relaxed: the perfect cell's and the defect's at charges of +1, 0 and −1. The elements' energies are our DFT code's too, as the chemical potentials are. The structures, the spins, the orbitals that decide which states count and the relaxation that follows a capture are VASP's. So are r²SCAN's own gap and band edges above, and the energy by which the perfect crystal traps a carrier, which therefore compares only roughly with the energies here.", "At a charge of +1, it has 8 O at 2.03 to 2.33 Å, where Zr had 8 O at 2.12 to 2.36 Å. At a charge of 0, with one unpaired electron and 86% of the atoms' spin on one Nb, it has 8 O at 2.10 to 2.34 Å, where Zr had 8 O at 2.12 to 2.36 Å. At a charge of −1, it has 8 O at 2.09 to 2.35 Å, where Zr had 8 O at 2.12 to 2.36 Å.", "These energies put the crystal 5 meV per atom above its competing phases of other formulas, which is within the functional's error, so it is taken as level with them, which narrows the chemical potentials' range or fixes them.", "At a charge of 0 the defect can capture a hole from the valence-band top, which frees 3.59 eV. The atoms then move, by 1.1 amu^½ Å in mass-weighted distance, and give 0.74 eV to phonons, so the emission peaks at 2.86 eV. Of that relaxation, 0.28 eV is the correction for the cell's size, mostly for the ions' polarisation beyond it. The motion and its forces are only those within the cell. By the forces that set off that motion, the phonons' mean energy is 79 meV. That makes the band 0.57 eV wide at half its height in the cold, and 0.59 eV at 300 K. The classical barrier to capture and the Huang–Rhys factor are too sensitive to the small forces that were left on the initial structure to be given. Any error in HSE06's gap passes into these energies. Stiff modes rule the phonons' mean energy, so a Huang–Rhys factor made from it would be a lower bound. This isn't the light of a transition within Nb's own d or f shells, which wasn't calculated. The hole is taken from its band's edge, though by this method it first traps itself in this crystal, by 0.42 eV, which would lower the zero-phonon line by as much. In our tests in GaN, this method's emission peaks were 0.15 to 0.9 eV too low.", "At a charge of −1, but for the move of the conduction-band bottom to HSE06's, electrons are bound hardly more deeply than in the perfect crystal, if at all, and may lie on the host. So that charge isn't counted. Whether a charge more negative than 0 is stable isn't known, since that turns on an energy that this method can't give.", "These numbers aren't settled, and are only for information. With the Fermi level at the valence-band top, the formation energy came out at 5.05 eV at a charge of −1. Counted from the valence-band top, the runs put the level (0/−1) at 4.46 eV.", "O₂ is taken as no richer than at 1000 K and 1 bar, and all else is at 0 K. With the Fermi level less than 3.00 eV above the valence-band top its energy is below zero, so it would form until it had pushed the Fermi level back."]}, "run_times": {"this_property": ["Our DFT code, r²SCAN single point (12 atoms, 90 k-points): 8 s on 4 vCPUs (AMD EPYC).", "Our DFT code, HSE06 single point with band energies (12 atoms, 40 k-points, bands at 6 k-points): 50 s on 16 vCPUs (AMD EPYC).", "Our DFT code, r²SCAN single point with band energies (12 atoms, 160 k-points, bands at 4 k-points): 12 s on 4 vCPUs (AMD EPYC).", "Our DFT code, r²SCAN DFPT Γ-point phonons, permittivity and Born charges with their ground state (12 atoms, 90 k-points, further k-points of its own for the field's response): 20 s on 16 vCPUs (AMD EPYC).", "pydefect, finite-size charge corrections, 12 runs: 2 to 4 s each on 4 vCPUs (AMD EPYC), summing to 35 s.", "Our DFT code, r²SCAN single point, 4 runs (96 atoms, 1 k-point): from 39 s to 2.7 min (spin-polarised) on 4 vCPUs (Intel Xeon), summing to 5.9 min.", "Its runs, timed or not, include those on the perfect crystal, and any on an element, but not those behind its hull of competing phases."]}}